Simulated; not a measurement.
{"formula": "PbGaBrCl4", "space_group": "C2/m", "property": "effective masses", "method": {"name": "r²SCAN+rVV10 without spin–orbit coupling or phonons, as the bare bands' conductivity masses, averaged over each edge's carriers at 300 K", "program": "The DFT code and BoltzTraP2 26.3.1", "known_error": "Without spin–orbit coupling, masses in compounds of Tl, Pb, Bi, Po or At can be far off, and in our tests on two lead chalcogenides were about four times the measured ones or more."}, "notes": ["A carrier's mass is the harmonic mean over directions.", "The distance to the next band is the least at one k-point, among the states within 0.1 eV of the edge.", "Spin–orbit coupling on its heavy atoms can change the masses markedly.", "Coordinates of k are in the reciprocal axes of the conventional cell.", "The remaining notes are on the crystal's structure and ground state.", "Without spin–orbit coupling, the gap in r²SCAN+rVV10 of a halide of Tl or Pb is typically about 10% too narrow.", "With spin–orbit coupling a gap in r²SCAN+rVV10 is usually too narrow, so it needn't be nearer the real one than the gap without."], "values": {"electron_mass_mₑ": 0.77, "electron_masses_by_direction_mₑ": {"along b": 0.31, "at 15° from [101]": 2.3, "at 4° from [10−1]": 4.4}, "electron_mass_within_layers_mₑ": 0.55, "electron_density_of_states_mass_mₑ": 2.0, "effective_density_of_conduction_states_at_300_K_per_cm3": 6.9e+19, "conduction_bottom_at": "near k = (0.01, 0.52, 0.5)", "distance_to_the_next_conduction_band_eV": 0.0, "hole_mass_mₑ": 2.0, "hole_masses_by_direction_mₑ": {"at 2° from c": 1.3, "along b": 1.6, "at 2° from the normal to the bc plane": 10}, "hole_mass_within_layers_mₑ": 1.7, "hole_density_of_states_mass_mₑ": 3.5, "effective_density_of_valence_states_at_300_K_per_cm3": 1.6e+20, "valence_top_at": "zone-boundary point k = (0.5, 0.5, −0.5)", "distance_to_the_next_valence_band_eV": 0.14}, "structure": {"cell": {"a": 11.52, "b": 9.194, "c": 9.511, "beta": 112.37}, "sites": [["Pb", "4i", 0.0629, 0, 0.2388], ["Ga", "4i", 0.3556, 0, 0.6519], ["Br", "4i", 0.1734, 0, 0.0205], ["Cl", "4i", 0.1583, 0, 0.6242], ["Cl", "4i", 0.3439, 0, 0.4173], ["Cl", "8j", 0.0372, 0.3165, 0.2144]], "relaxed_in": "r²SCAN+rVV10", "starting_structure": "a calculated one from the Alexandria database"}, "ground_state": {"method": "r²SCAN+rVV10", "program": "dft", "energy_above_hull_meV_per_atom": 43, "magnetic_order": "none"}, "run_times": {"this_property": ["r²SCAN+rVV10 single point with band energies, 6 runs (14 atoms, 18 k-points): from 11 s (bands at 44 k-points) to 29 s (bands at 320 k-points) on 16 vCPUs, summing to 1.7 min.", "r²SCAN+rVV10 single point with band energies (14 atoms, 18 k-points, bands at 1 k-point): 16 s on 4 vCPUs (Intel Xeon).", "BoltzTraP2, band interpolation and Boltzmann transport (14 atoms, 6 bands, 805 irreducible k-points): 25 s on 4 vCPUs (Intel Xeon).", "Together these used 30 vCPU-minutes."]}}